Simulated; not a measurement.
{"title": "HF turning OH into H₂O, with a second HF as the proton's relay, on AlN(0001), with OH on three in four of the top Al atoms and H₂O on the rest", "sort": "an anion's removal by an acid", "process": "chemical etching, by neutral molecules or atoms in a vacuum, with no ions, light or solvent", "equation": "*Al + *OH + HF(g) + HF(g) → *Al–F + HF(g) + H₂O(g)", "notation": "A star marks an atom that is bound to the rest of the solid, a dot a dangling bond, and (g) one molecule or atom in the gas.", "surface": "AlN(0001), with OH on three in four of the top Al atoms and H₂O on the rest.", "molecules": ["HF, hydrogen fluoride"], "series": [{"series": "A molecule parts over two of the surface's atoms (the etchant: HF; the surface: AlN(0001), with OH on three in four of the top Al atoms and H₂O on the rest; the atoms to which its halves are drawn: Al and OH)", "what_changes": "the proton's relay", "here": "HF"}, {"series": "A molecule parts over two of the surface's atoms (the etchant: HF; the proton's relay: HF; the atoms to which its halves are drawn: a cation and OH)", "what_changes": "the surface and its site", "here": "AlN(0001), with OH on three in four of the top Al atoms and H₂O on the rest; Al and OH"}], "method": {"slab": "The slab was cut from the bulk crystal, with 4 bilayers, and H on three in four of the back's N atoms, which fills its bands. The lowest 2 bilayers and those H are held. The top's arrangement is the lowest in DFT of several that annealing with the learned potential PET-MAD-S proposed. For this record DFT relaxed all but the 57 held atoms of the slab's 132 (Al₄₈N₄₈H₂₄O₁₂), in a periodic cell of 10.75 by 10.75 Å at 120° (1.00 nm²) that is 25 Å high. The cell's sides and the held atoms' places were set beforehand, with our DFT code, another plane-wave PAW code.", "dft": "Plane-wave PAW DFT in VASP 6.6.1, with a cutoff of 500 eV, the Γ point alone, Gaussian smearing of 0.01 eV and a dipole correction. Each gas is one molecule in a box, at the same cutoff. The PAW datasets are VASP's Al, F_GW_new, H_GW, N_GW_new and O_GW_new, whose projectors are applied in real space on slabs. Structures were converged on r²SCAN+rVV10's own forces, to 0.03 eV/Å unless a doubt says otherwise, by our optimiser, in which a learned potential only chooses the next point. Each energy is then a single point from a fresh start, with its total moment held at a whole number. Where a closed shell on a slab had orbitals that polarise easily, or a narrow gap, a start with opposed moments was tried too, and a triplet if that won, if the gap was narrow or, in r²SCAN+rVV10, if one atom had filled and empty levels close together. A molecule with a small gap was tried at other total moments. Other methods began from r²SCAN+rVV10's moments, and on a slab kept an open shell's total. The lowest state is given, and that search can miss a lower one. The values in HSE06-D3(BJ), rev-vdW-DF2 and RPBE are such single points on r²SCAN+rVV10's structures, and not those methods' own minima or saddles. RPBE has no dispersion term, so can put a state that dispersion binds, as it does a large adsorbed molecule, far too high. Short launches in RPBE start each run, seed its spins, and print the charges of r²SCAN+rVV10's orbitals, which they then hold still. Their energies and forces, of which VASP can warn, aren't used. HSE06's exact exchange is on VASP's coarser grid (PRECFOCK = Fast), which by an estimate puts about 1% of such cases off by 0.02 to 0.05 eV, or over 10% of a small value.", "search": "Paths were searched with the potential PET-MAD (PET-MAD-S 1.6, learned from r²SCAN without spin), with D3(BJ) added. From 6 choices of reacting atoms it relaxed 179 poses with the bonds half made, tried to climb from 28 of them to saddles, and drove the bonds from 16 other starts, and found 16 paths, repeats included. The choices were of these sorts: over two bonded atoms; over two atoms that aren't bonded. 8 of the lowest paths were then tried in DFT. The record gives one that runs downhill from the gas if there is one, and otherwise the lowest, preferring those without side reactions. Each saddle has a negative curvature in DFT, and was followed down on both sides. A lower path, or another reaction altogether, may exist. Any barrier between the gas and the path's start wasn't searched for in DFT. Beside those counts, a second search from 37 new starts, with another learned potential, offered DFT two further paths. The lowest product was also sought by a second search, from new starts.", "zero_point_terms": "They are harmonic, from the vibrations of 15 atoms at and around the reacting bonds, with all the others held. DFT's are from central differences of 0.03 Å, which soften the turning of an X–H, so that a free H₂'s or HF's reads up to about 200i cm⁻¹. "}, "known_errors": ["This sort of step hasn't been checked against measurements. Where 17 saddles from the same search were set against experiments, mostly for small molecules on silicon and metals, r²SCAN+rVV10's energy from the gas was off by 0.38 eV on average (70% of their mean size), and too low in 16. These checks, and any counts of repeated searches, are from calculations in our DFT code, another code. The quickest 26 of 28 steps that were searched afresh in both codes had the same sort of outcome, though in one a search found only a part of the path. Their r²SCAN+rVV10 barriers and other energies differed by a mean 0.018 eV (under 2%), and by at most 0.05 eV but for two reaction energies (0.13 and 0.28 eV), whose searches probably found different products. The other 2 weren't compared.", "In a random 44 steps with a whole barrier, a harder search from another seed moved that by a mean 0.04 eV (3%), and lowered no highest saddle by over 0.05 eV, but in two it found only a barrier 0.3 or 0.5 eV (5 or 48%) higher. Of eight with a partial or stray path, it lowered one by 1.05 eV (75% of those barriers' mean). Of 11 with no barrier, it gave a saddle in one. ", "Energies are electronic ones, extrapolated to no smearing, with no zero-point, thermal or entropy terms and no spin–orbit coupling. They hold for this slab and coverage, and the slab's size wasn't varied for this case."], "doubts": ["Some of these results are doubtful; see the notes after them."], "reacting_bonds": {"mechanism_searched": "The molecule's F goes to Al. Its H goes to OH, which leaves as H₂O. The proton goes by way of a second HF, which takes it and gives up one of its own.", "site_and_mechanism": "over two atoms that aren't bonded", "bonds_to_form": ["Al85–F133", "F135–H134", "O115–H136"], "bonds_to_break": ["F133–H134", "F135–H136"], "bonds_free_to_break_or_stay": ["O115–Al89"]}, "outcome": "Two saddles were found on the path. The step's largest rise is from the path's end to the products apart.", "values": [{"quantity": "barrier, for a later part of the step", "definition": "The energy of saddle 2 less that of the adsorbed complex. It's the path's largest rise from a minimum to a later saddle. The path itself starts 0.22 eV above the latter, and no barrier between those two was calculated.", "eV": {"r²SCAN+rVV10": 0.67, "HSE06-D3(BJ)": 0.72, "rev-vdW-DF2": 0.73, "RPBE": 0.95}}, {"quantity": "saddle's energy from the gas, for a later part of the step", "definition": "The energy of saddle 2 less that of the reactants apart. It's negative where the saddle lies below the gas's level.", "eV": {"r²SCAN+rVV10": -1.05, "HSE06-D3(BJ)": -0.84, "rev-vdW-DF2": -0.86, "RPBE": 0.1}}, {"quantity": "reverse barrier, for a part of the step", "definition": "The energy of saddle 2 less that of the path's end. It's the largest such rise on the way back from the path's end.", "eV": {"r²SCAN+rVV10": 0.73, "HSE06-D3(BJ)": 0.68, "rev-vdW-DF2": 0.7, "RPBE": 0.59}}, {"quantity": "largest rise", "definition": "Each method's own largest rise from one state to a later one, between the reactants and the products, among the states that it calculated. In r²SCAN+rVV10 it's from the path's end to the products apart.", "eV": {"r²SCAN+rVV10": 1.37, "HSE06-D3(BJ)": 1.19, "rev-vdW-DF2": 1.21, "RPBE": 0.95}}, {"quantity": "adsorption energy", "definition": "The energy of the adsorbed complex less that of the reactants apart. It's negative where the gas binds, before it reacts. Only places near the reacting sites were searched.", "eV": {"r²SCAN+rVV10": -1.73, "HSE06-D3(BJ)": -1.56, "rev-vdW-DF2": -1.59, "RPBE": -0.84}}, {"quantity": "reaction energy", "definition": "The energy of the products apart less that of the reactants apart. It's negative where the step releases energy. The surface after was relaxed from this path's end, and may not be in its lowest form.", "eV": {"r²SCAN+rVV10": -0.41, "HSE06-D3(BJ)": -0.37, "rev-vdW-DF2": -0.38, "RPBE": -0.53}}, {"quantity": "reaction energy to the lowest product found", "definition": "The same equation's energy, to the lowest product of a separate search over sites and conformers, which a learned potential proposed and DFT relaxed. No path to that product was calculated. This case's series take this value. Its route or site: over two bonded atoms. In it Al85 is bonded to F133, N84, N73 and N76; F133 is bonded to Al85.", "eV": {"r²SCAN+rVV10": -0.52, "HSE06-D3(BJ)": -0.47, "rev-vdW-DF2": -0.49, "RPBE": -0.63}, "agreement": "The slab's 3 methods with dispersion agree on the sign, and span 0.05 eV, or 10% of r²SCAN+rVV10's value. RPBE, without dispersion, has the same sign as r²SCAN+rVV10."}, {"quantity": "reaction energy before anything leaves", "definition": "The energy of the path's end less that of the reactants apart.", "eV": {"r²SCAN+rVV10": -1.78, "HSE06-D3(BJ)": -1.52, "rev-vdW-DF2": -1.56, "RPBE": -0.49}}, {"quantity": "desorption energy of what leaves", "definition": "The energy of the products apart less that of the path's end. It includes the surface's relaxation afterwards, and no barrier to it was searched for.", "eV": {"r²SCAN+rVV10": 1.37, "HSE06-D3(BJ)": 1.15, "rev-vdW-DF2": 1.18, "RPBE": -0.04}}], "notes": ["Where two minima follow each other on the path, the saddle between them wasn't located. They can differ in conformation or in bonding.", "No rate is given, since the barrier or the vibrations that were calculated don't support one."], "states": {"about": "All of these are r²SCAN+rVV10's, unless a key names another method. An atom's number is its place in the cell, and a bonded neighbour is any atom within about 1.3 times the sum of the covalent radii, which at a saddle can be a mere contact. Energies count from the surface before the step, with any arriving gas far away. An imaginary wavenumber is from DFT's curvature along a direction that the optimiser's model gave, so its size is roughly a lower limit. Stiff vibrations are the harmonic ones above 1300 cm⁻¹, of the atoms around the reacting bonds alone. A slab's gap and edges are those of the whole thin slab at its k-points, surface states and underside included, so they aren't the material's own. Where a molecule has no bound empty level, its LUMO is a state of its box. The dipole is the whole cell's, and is positive where its positive end is on top. Bader's charges are from VASP's smooth valence density, in basins that critic2 found, and in tests lay up to 0.23 e from those of our DFT code (about 6% of Si's, and 10% of H's). ", "in_order": [{"state": "the surface before the step", "is": "a minimum", "lengths_Å": {"O115–Al89": 1.77}, "stiff_vibrations_per_cm": [3671, 3797], "bonded_neighbours_Å": {"Al85": "O106 1.75, N84 1.89, N73 1.91, N76 1.91", "Al89": "O115 1.77, N79 1.89, N76 1.89, N77 1.91", "O115": "H116 0.97, Al89 1.77"}, "bader_charges_e": {"Al85": 2.43, "Al89": 2.42, "O115": -1.46}, "gap_eV": {"r²SCAN+rVV10": 3.47, "HSE06-D3(BJ)": 4.02}, "band_edges_from_the_vacuum_eV": {"r²SCAN+rVV10": {"highest_filled": -6.92, "lowest_empty": -3.44}, "HSE06-D3(BJ)": {"highest_filled": -7.55, "lowest_empty": -3.53}}, "dipole_e_Å": -1.45}, {"state": "the first arriving gas", "is": "a molecule of HF", "lengths_Å": {"F133–H134": 0.92}, "stiff_vibrations_per_cm": [4055], "bonded_neighbours_Å": {"F133": "H134 0.92", "H134": "F133 0.92"}, "bader_charges_e": {"F133": -0.77, "H134": 0.77}, "homo_lumo_gap_eV": {"r²SCAN+rVV10": 9.72, "HSE06-D3(BJ)": 10.73}}, {"state": "the second arriving gas", "is": "a molecule of HF", "lengths_Å": {"F135–H136": 0.92}, "stiff_vibrations_per_cm": [4055], "bonded_neighbours_Å": {"F135": "H136 0.92", "H136": "F135 0.92"}, "bader_charges_e": {"F135": -0.77, "H136": 0.77}, "homo_lumo_gap_eV": {"r²SCAN+rVV10": 9.72, "HSE06-D3(BJ)": 10.73}}, {"state": "the adsorbed complex", "is": "a minimum off the path, the lowest that was found with the gas whole, which may lie at another site", "energy_eV": -1.73, "lengths_Å": {"F135–H134": 2.95, "F133–H134": 1.04, "F135–H136": 1.03, "H134–O106": 1.34, "H136–O113": 1.36}, "stiff_vibrations_per_cm": [1363, 2079, 2187, 3565, 3608], "bonded_neighbours_Å": {"O106": "H107 0.97, Al85 1.77", "O113": "H121 0.98, Al88 1.78", "F133": "H134 1.04", "H134": "F133 1.04", "F135": "H136 1.03", "H136": "F135 1.03"}, "bader_charges_e": {"O106": -1.47, "O113": -1.46, "F133": -0.79, "H134": 0.72, "F135": -0.8, "H136": 0.74, "sum over the atoms from the gas": -0.13}, "gap_eV": {"r²SCAN+rVV10": 3.49, "HSE06-D3(BJ)": 4.04}, "dipole_e_Å": -1.91, "other_bonds_since_the_reactants": "H112–O122 formed, and O111–H112 parted"}, {"state": "the path's start", "is": "a minimum", "energy_eV": -1.5, "lengths_Å": {"Al85–F133": 4.22, "F135–H134": 1.38, "O115–H136": 1.08, "F133–H134": 1.0, "F135–H136": 1.28, "O115–Al89": 1.8}, "other_bonds_since_the_reactants": "H110–O117 and H124–O131 formed, and O109–H110 and H124–O125 parted"}, {"state": "saddle 1", "is": "a saddle", "energy_eV": -1.26, "lengths_Å": {"Al85–F133": 3.91, "F135–H134": 1.07, "O115–H136": 0.98, "F133–H134": 1.23, "F135–H136": 1.92, "O115–Al89": 1.82}, "angles_deg": {"H134–F133–Al85": 93, "F133–H134–F135": 163, "H136–F135–H134": 63, "F135–H136–O115": 149, "Al89–O115–H136": 128}, "imaginary_wavenumber_per_cm": 399, "stiff_vibrations_per_cm": [1637, 1834, 2130, 3378, 3536], "bonded_neighbours_Å": {"Al85": "O106 1.74, N84 1.90, N73 1.90, N76 1.92", "Al89": "O115 1.82, N77 1.87, N79 1.87, N76 1.88", "O115": "H136 0.98, H116 1.06, Al89 1.82", "F133": "H134 1.23", "H134": "F135 1.07, F133 1.23", "F135": "H134 1.07", "H136": "O115 0.98"}, "bader_charges_e": {"Al85": 2.43, "Al89": 2.42, "O115": -1.45, "F133": -0.8, "H134": 0.74, "F135": -0.8, "H136": 0.7}, "gap_eV": {"r²SCAN+rVV10": 3.38, "HSE06-D3(BJ)": 4.01}, "dipole_e_Å": -1.94, "other_bonds_since_the_reactants": "H110–O117 and H124–O131 formed, and O109–H110 and H124–O125 parted"}, {"state": "intermediate 1", "is": "a minimum", "energy_eV": -1.6, "lengths_Å": {"Al85–F133": 3.78, "F135–H134": 1.02, "O115–H136": 1.07, "F133–H134": 1.33, "F135–H136": 3.3, "O115–Al89": 1.82}, "other_bonds_since_the_reactants": "H110–O117 and H124–O131 formed, and O109–H110 and H124–O125 parted"}, {"state": "intermediate 2", "is": "a minimum", "energy_eV": -1.57, "lengths_Å": {"Al85–F133": 3.7, "F135–H134": 0.96, "O115–H136": 1.05, "F133–H134": 1.5, "F135–H136": 3.78, "O115–Al89": 1.82}, "other_bonds_since_the_reactants": "H110–O117 and H124–O131 formed, and O109–H110 and H124–O125 parted"}, {"state": "saddle 2", "is": "a saddle", "energy_eV": -1.05, "lengths_Å": {"Al85–F133": 2.59, "F135–H134": 0.97, "O115–H136": 0.99, "F133–H134": 1.46, "F135–H136": 3.64, "O115–Al89": 1.84}, "angles_deg": {"H134–F133–Al85": 106, "F133–H134–F135": 179, "H136–F135–H134": 20, "F135–H136–O115": 162, "Al89–O115–H136": 109}, "stiff_vibrations_per_cm": [1491, 2260, 3032, 3382, 3816], "bonded_neighbours_Å": {"Al85": "O106 1.78, N73 1.91, N76 1.92, N84 1.92", "Al89": "O115 1.84, N77 1.88, N79 1.88, N76 1.89", "O115": "H136 0.99, H116 1.05, Al89 1.84", "F133": "none", "H134": "F135 0.97", "F135": "H134 0.97", "H136": "O115 0.99"}, "bader_charges_e": {"Al85": 2.44, "Al89": 2.43, "O115": -1.46, "F133": -0.84, "H134": 0.76, "F135": -0.8, "H136": 0.7}, "gap_eV": {"r²SCAN+rVV10": 3.5, "HSE06-D3(BJ)": 4.03}, "dipole_e_Å": -1.64, "other_bonds_since_the_reactants": "H110–O117 and H124–O131 formed, and O109–H110 and H124–O125 parted"}, {"state": "the path's end", "is": "a minimum", "energy_eV": -1.78, "lengths_Å": {"Al85–F133": 2.02, "F135–H134": 1.01, "O115–H136": 0.96, "F133–H134": 2.48, "F135–H136": 3.73, "O115–Al89": 1.87}, "stiff_vibrations_per_cm": [1517, 1724, 2467, 3777, 3795], "bonded_neighbours_Å": {"Al85": "O106 1.80, N73 1.92, N76 1.93, N84 1.98, F133 2.02", "Al89": "O115 1.87, N76 1.90, N77 1.91, N79 1.96, F133 1.99", "O115": "H136 0.96, H116 1.10, Al89 1.87", "F133": "Al89 1.99, Al85 2.02, Al86 2.08", "H134": "F135 1.01", "F135": "H134 1.01", "H136": "O115 0.96"}, "bader_charges_e": {"Al85": 2.45, "Al89": 2.45, "O115": -1.39, "F133": -0.93, "H134": 0.73, "F135": -0.8, "H136": 0.64}, "gap_eV": {"r²SCAN+rVV10": 3.51, "HSE06-D3(BJ)": 4.0}, "dipole_e_Å": -1.36, "other_bonds_since_the_reactants": "Al86–F133, Al89–F133, H110–O117 and H124–O131 formed, and O109–H110 and H124–O125 parted"}, {"state": "the surface after the step", "is": "a minimum", "lengths_Å": {"Al85–F133": 3.36}, "stiff_vibrations_per_cm": [3783], "bonded_neighbours_Å": {"Al85": "O106 1.76, N84 1.90, N76 1.90, N73 1.90", "Al89": "F133 1.70, N79 1.89, N76 1.89, N77 1.89", "F133": "Al89 1.70"}, "bader_charges_e": {"Al85": 2.43, "Al89": 2.44, "F133": -0.88}, "gap_eV": {"r²SCAN+rVV10": 3.35, "HSE06-D3(BJ)": 4.0}, "band_edges_from_the_vacuum_eV": {"r²SCAN+rVV10": {"highest_filled": -6.93, "lowest_empty": -3.57}, "HSE06-D3(BJ)": {"highest_filled": -7.67, "lowest_empty": -3.66}}, "dipole_e_Å": -1.52, "other_bonds_since_the_reactants": "Al89–F133, H110–O117 and H124–O131 formed, and O109–H110 and H124–O125 parted"}, {"state": "the first leaving gas", "is": "a molecule of HF", "lengths_Å": {"F135–H134": 0.92}, "stiff_vibrations_per_cm": [4045], "bonded_neighbours_Å": {"H134": "F135 0.92", "F135": "H134 0.92"}, "bader_charges_e": {"H134": 0.75, "F135": -0.75}, "homo_lumo_gap_eV": {"r²SCAN+rVV10": 9.72, "HSE06-D3(BJ)": 10.72}}, {"state": "the second leaving gas", "is": "a molecule of H₂O", "lengths_Å": {"O115–H136": 0.96}, "stiff_vibrations_per_cm": [1637, 3782, 3886], "bonded_neighbours_Å": {"O115": "H136 0.96, H116 0.96", "H136": "O115 0.96"}, "bader_charges_e": {"O115": -1.23, "H136": 0.62}, "homo_lumo_gap_eV": {"r²SCAN+rVV10": 7.2, "HSE06-D3(BJ)": 7.96}}]}, "structures": {"about": "Positions in Å of the reacting groups and the atoms that hold them, with the vacuum along +z. The minima and saddles are r²SCAN+rVV10's. The slab is periodic in its plane, so two bonded atoms may be printed a cell apart.", "the path's start": "N73 -1.77 6.20 14.49; N76 0.91 4.65 14.49; N77 0.90 7.76 14.48; N79 3.60 6.22 14.43; N84 -1.83 3.11 14.42; Al85 -0.90 4.62 15.10; Al86 -0.90 7.77 15.10; Al89 1.81 6.22 15.00; O106 -1.00 4.23 16.80; O115 2.04 6.25 16.79; H116 2.87 5.74 17.06; F133 0.81 4.35 18.94; H134 0.69 5.34 18.94; F135 0.54 6.66 18.56; H136 1.37 6.46 17.61", "saddle 1": "N73 -1.77 6.20 14.49; N76 0.90 4.65 14.49; N77 0.90 7.76 14.48; N79 3.60 6.23 14.43; N84 -1.84 3.11 14.41; Al85 -0.91 4.61 15.10; Al86 -0.90 7.77 15.10; Al89 1.81 6.21 15.00; O106 -1.01 4.22 16.80; O115 2.13 6.22 16.79; H116 3.00 5.65 16.98; F133 0.84 4.62 18.60; H134 0.46 5.75 18.86; F135 0.25 6.80 18.80; H136 1.49 6.07 17.52", "saddle 2": "N73 -1.77 6.21 14.57; N76 0.90 4.65 14.52; N77 0.90 7.75 14.50; N79 3.61 6.22 14.42; N84 -1.82 3.11 14.41; Al85 -0.90 4.62 15.17; Al86 -0.89 7.80 15.16; Al89 1.83 6.21 15.03; O106 -1.11 3.94 16.81; O115 2.30 6.17 16.80; H116 3.16 5.60 17.00; F133 -0.07 6.16 17.07; H134 -1.15 6.20 18.05; F135 -1.87 6.23 18.70; H136 1.50 6.00 17.34", "the path's end": "N73 -1.82 6.24 14.52; N76 0.91 4.59 14.47; N77 0.93 7.77 14.45; N79 3.55 6.23 14.46; N84 -1.80 3.14 14.43; Al85 -0.87 4.71 15.20; Al86 -0.82 7.73 15.19; Al89 1.72 6.18 15.15; O106 -1.23 4.11 16.86; O115 2.38 6.00 16.89; H116 3.34 5.49 17.00; F133 0.06 6.17 16.24; H134 -1.33 7.46 17.84; F135 -1.74 6.74 18.41; H136 1.73 5.70 17.54"}, "notes_on_the_results": {"doubts": ["The slab is undoped, so the field of the crystal's spontaneous polarisation isn't screened by carriers. Its lowest empty level lies at its back, which narrows its gap and can take an adsorbate's electron.", "At the path's start F135–H136 parted already. No saddle was located for that, and one may lie higher.", "By the adsorbed complex, O111–H112 parted too. The equation doesn't show that, and the energies include it.", "By the path's start, O109–H110 and H124–O125 parted too. The equation doesn't show that, and the energies include it.", "By the surface after the step, H110–O117 formed too. The equation doesn't show that, and the energies include it."]}, "run_times": ["search for the step's paths with the learned potential PET-MAD and D3(BJ) (136 atoms): 9,242 s on 16 vCPUs (AMD EPYC).", "starts for a second search with the learned potential PET-MAD and D3(BJ) (136 atoms): 502 s on 8 vCPUs (AMD EPYC).", "searches for saddles and their ends with a learned potential, and not DFT (136 atoms): 111 s on one shared H100.", "single points on a second search's paths with the learned potential PET-MAD and D3(BJ) (136 atoms): 382 s on 4 vCPUs (AMD EPYC).", "r²SCAN+rVV10 relaxation in VASP, with the learned potential PET-MAD choosing the steps, 13 runs (131 to 136 atoms): 200 to 769 s each on 32 vCPUs (AMD EPYC, Intel Xeon).", "r²SCAN+rVV10 single point in VASP, after a rough start in RPBE, 19 runs (131 to 136 atoms): 155 to 678 s each on 32 vCPUs (AMD EPYC, Intel Xeon).", "r²SCAN+rVV10 relaxation of a molecule in VASP, with the learned potential PET-MAD choosing the steps, 3 runs (2 to 3 atoms): 112 to 210 s each on 8 vCPUs (AMD EPYC).", "r²SCAN+rVV10 single point of a molecule in VASP, after a rough start in RPBE, 3 runs (2 to 3 atoms): 94 to 120 s each on 8 vCPUs (AMD EPYC).", "r²SCAN+rVV10 search for saddles and their ends in VASP, with the learned potential PET-MAD choosing the steps (136 atoms): 7,364 s on 32 vCPUs (Intel Xeon).", "search for the lowest product with the learned potential PET-MAD and D3(BJ), 2 runs (134 to 136 atoms): 407 to 819 s each on 16 vCPUs (AMD EPYC, Intel Xeon).", "first guesses at the step's saddles with the learned potential PET-MAD and D3(BJ) (134 atoms): 317 s on 16 vCPUs (Intel Xeon).", "relaxations with a learned potential, and not DFT (131 atoms): 30 s on one shared H100.", "checks of the proposed structures with the learned potential PET-MAD and D3(BJ) (134 atoms): 41 s on 8 vCPUs (Intel Xeon).", "relaxations with the learned potential PET-MAD and D3(BJ) (131 atoms): 62 s on 8 vCPUs (AMD EPYC).", "rev-vdW-DF2 single point in VASP, after a rough start in RPBE, 7 runs (131 to 136 atoms): 132 to 244 s each on 16 vCPUs (AMD EPYC).", "RPBE single point in VASP, after a rough start in RPBE, 7 runs (131 to 136 atoms): 112 to 231 s each on 16 vCPUs (AMD EPYC).", "HSE06-D3(BJ) single point in VASP, after a rough start in RPBE, 7 runs (131 to 136 atoms): 344 to 607 s each on 32 vCPUs (AMD EPYC, Intel Xeon).", "rev-vdW-DF2 single point of a molecule in VASP, after a rough start in RPBE, 3 runs (2 to 3 atoms): 25 to 35 s each on 8 vCPUs (AMD EPYC).", "RPBE single point of a molecule in VASP, after a rough start in RPBE, 3 runs (2 to 3 atoms): 14 to 20 s each on 8 vCPUs (AMD EPYC).", "HSE06-D3(BJ) single point of a molecule in VASP, after a rough start in RPBE, 3 runs (2 to 3 atoms): 28 to 30 s each on 8 vCPUs (AMD EPYC).", "r²SCAN+rVV10 force constants by finite differences in VASP, 6 runs (131 to 136 atoms): 4,258 to 6,205 s each on 32 vCPUs (AMD EPYC, Intel Xeon).", "r²SCAN+rVV10 force constants by finite differences in VASP, 3 runs (2 to 3 atoms): 263 to 303 s each on 8 vCPUs (AMD EPYC)."]}